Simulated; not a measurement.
{"formula": "La6CO3N2", "space_group": "C2/m", "property": "relaxed structure and formation energy", "method": {"name": "r²SCAN", "program": "dft", "known_error": "On compounds other than oxides and halides in our tests, it missed measured formation enthalpies by 0.06 eV per atom and volumes by 1.6% on average. Its competing phases and elements may have used any of our builds. Put on one zero, their energies agreed within 0.13 meV per atom in nine of ten, but about one magnetic run in fifty ended in another state."}, "notes": ["A learned potential took the relaxation's first steps, and DFT finished it. No distortion of lower symmetry was looked for, except any that an order of spins or orbitals brings, so the crystal may be unstable against one.", "The hull is built from a list of measured and predicted phases of these elements, in the same method. Most of those were relaxed by a learned potential and then loosely by DFT, which in a few left the potential's cell as it was.", "The states at the Fermi level are averaged over about 0.1 eV.", "A label such as La1 counts that element's sites, in the structure's order.", "The formation energy is relative to double hcp La, graphite, O₂ molecules and N₂ molecules.", "Our list of phases has no other structure of this formula, so none was compared."], "structure": {"cell": {"a": 16.209, "b": 3.732, "c": 7.429, "beta": 103.05}, "sites": [["La", "4i", 0.1658, 0, 0.0855], ["La", "4i", 0.168, 0, 0.5799], ["La", "4i", 0.4991, 0, 0.7505], ["C", "2a", 0, 0, 0], ["O", "2c", 0, 0, 0.5], ["O", "4i", 0.3343, 0, 0.1705], ["N", "4i", 0.3296, 0, 0.6612]], "relaxed_in": "r²SCAN", "before_relaxation": {"source": "a calculated one from the Alexandria database", "space_group": "C2/m", "cell": {"a": 16.232, "b": 3.739, "c": 7.439, "beta": 103.14}, "sites": [["La", "4i", 0.1661, 0, 0.0861], ["La", "4i", 0.1682, 0, 0.5796], ["La", "4i", 0.4991, 0, 0.7509], ["C", "2a", 0, 0, 0], ["O", "2c", 0, 0, 0.5], ["O", "4i", 0.3343, 0, 0.1701], ["N", "4i", 0.3298, 0, 0.6615]]}}, "values": {"formation_energy_eV_per_atom": -2.138, "energy_above_hull_meV_per_atom": 12, "cohesive_energy_eV_per_atom": 6.25, "band_gap_eV": 0.0, "states_at_fermi_level_per_eV_per_atom": 0.23, "unenhanced_sommerfeld_coefficient_mJ_per_K2_per_mol_of_atoms": 0.55, "density_g_per_cm3": 6.99, "volume_Å3_per_atom": 18.24, "magnetic_order": "none", "dimensions_of_bonding": 3, "is_polar": false, "nearest_neighbours_Å": {"La–N": 2.55, "La–C": 2.62, "La–O": 2.63}, "neighbours": {"La1": "1 C at 2.62 Å, 2 N at 2.64 Å and 3 O at 2.66 Å [LaCN₂O₃ octahedron]", "La2": "3 N (1 at 2.55 and 2 at 2.59 Å) and 3 O (2 at 2.64 and 1 at 2.65 Å) [LaN₃O₃ octahedron]", "La3": "2 C at 2.63 Å, 3 O (1 at 2.63 and 2 at 2.64 Å) and 1 N at 2.68 Å [LaC₂O₃N octahedron]", "C": "6 La (2 at 2.62 and 4 at 2.63 Å)", "O1 and O2": "6 La at 2.63 to 2.66 Å", "N": "6 La at 2.55 to 2.68 Å"}, "shortest_distances_of_other_pairs_Å": {"La–La": 3.66}, "lowest_mixture_of_other_formulas": [{"formula": "La2ON", "space_group": "R-3m", "share_of_atoms": 0.667, "formation_energy_eV_per_atom": -2.375, "structure_is_from": "Alexandria"}, {"formula": "La3CO2", "space_group": "Fddd", "share_of_atoms": 0.25, "formation_energy_eV_per_atom": -2.17, "structure_is_by_analogy": true}, {"formula": "LaC", "space_group": "P-1", "share_of_atoms": 0.083, "formation_energy_eV_per_atom": -0.287, "structure_is_from": "Alexandria"}], "energy_above_that_mixture_meV_per_atom": 12}, "notes_on_the_results": {"notes": ["Through its 1 C, 3 O and 2 N, La1 shares edges with 12 La, and corners with 6 La (La–N/C/O–La 177 to 180°). Through its 3 O and 3 N, La2 shares edges with 12 La, and corners with 6 La (La–N/O–La 177 to 180°). Through its 2 C, 3 O and 1 N, La3 shares edges with 12 La, and corners with 6 La (La–N/C/O–La 179 to 180°).", "The relaxed crystal is itself among the listed phases, one from Alexandria.", "No lower state came from starting with parallel spins."]}, "run_times": {"relaxation_and_ground_state": ["The learned potential PET-MAD, first guess at the structure, which DFT may not use (12 atoms): 15 s on 4 vCPUs (AMD EPYC).", "r²SCAN single point, 2 runs (12 atoms): 15 s (36 k-points, spin-polarised) and 17 s (160 k-points, light settings) on 4 vCPUs (AMD EPYC).", "r²SCAN single point, 3 runs (12 atoms): from 10 s (160 k-points, spin-polarised, light settings) to 15 s (450 k-points) on 16 vCPUs (AMD EPYC), summing to 35 s.", "r²SCAN relaxation (12 atoms, 200 k-points, 6 steps): 16 s on 16 vCPUs (AMD EPYC).", "r²SCAN single point with band energies (12 atoms, 240 k-points, bands at 282 k-points): 18 s on 16 vCPUs (AMD EPYC).", "Together these used 22 vCPU-minutes."]}}